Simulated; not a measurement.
{"formula": "PrCuCd", "space_group": "P-62m", "property": "surface energy and work function", "of": {"face": "(0 0 0 1)", "terminations": ["Cu2Cd3, with Pr3Cu at 2.03 Å beneath it as cut", "Pr3Cu, with Cu2Cd3 at 2.03 Å beneath it as cut"]}, "method": {"name": "r²SCAN on a slab", "program": "our DFT code", "known_error": "In our r²SCAN tests, work functions were 0.2 eV too low on average and up to 0.7 (37 faces of 16 crystals), and five elements' mean surface energies within 21% of measurement; compounds' are untested."}, "notes": ["The surface stress is rough: in our test on one face of a metal, it went from 0.8 to 1.9 N/m with the mesh and the thickness.", "The cut breaks 18.0 Pr–Cd (3.31 to 3.41 Å), 12.0 Pr–Cu (3.06 Å) and 6.0 Cu–Cd (2.74 Å) bonds per nm², for the two new faces together.", "The slab's two sides differ, so its energy and stress are their means, and any pair of numbers is in the order of the terminations.", "The slab is bare and stoichiometric. A learned potential (PET-OMat) chose its cut and starting positions, from which r²SCAN relaxed it, with its middle held. A reconstruction may have been missed, and no other thickness was tried.", "The remaining notes are on the crystal's structure and ground state.", "Pr is calculated as trivalent, with its 4f electrons held in the core, so their moment and levels are left out. Its PAW file is pslibrary's, regenerated with an added f projector that was set by agreement with VASP."], "structure": {"cell": {"a": 7.597, "c": 4.066}, "sites": [["Pr", "3f", 0.4144, 0, 0], ["Cu", "1a", 0, 0, 0], ["Cu", "2d", "1/3", "2/3", 0.5], ["Cd", "3g", 0.7576, 0, 0.5]], "relaxed_in": "r²SCAN", "starting_structure": "a calculated one from the Materials Project", "slab": {"atoms": 27, "thickness_A": 12.2, "surface_cell": {"a": 7.6, "b": 7.6, "gamma": 120.0}}}, "values": {"mean_surface_energy_J_per_m2": 1.1, "work_function_eV": [3.92, 2.88], "mean_tensile_surface_stress_averaged_over_directions_N_per_m": 0.8, "outer_atoms_move_out_from_slab_middle_A": [{"Cu": -0.12, "Cd": -0.01}, {"Pr": -0.15, "Cu": -0.13}]}, "ground_state": {"method": "r²SCAN", "program": "our DFT code", "energy_above_hull_meV_per_atom": 17, "magnetic_order_without_4f_moments": "none"}, "run_times": {"this_property": ["The learned potential PET-OMat, first guess at the structure, which DFT may not use (9 atoms): 6 s on 4 vCPUs (AMD EPYC).", "The learned potential PET-OMat, screening and relaxations of candidate slabs, 3 runs (at most 112 atoms): from 29 s (1 face) to 3.9 min (10 faces) on 16 vCPUs (AMD EPYC), summing to 5.0 min.", "Our DFT code, r²SCAN relaxation in a fixed cell, 6 runs (cell with vacuum): from 24 s (27 atoms, 25 k-points, 4 steps) to 9.8 min (72 atoms, 15 k-points, 5 steps) on 16 vCPUs, summing to 15 min.", "Our DFT code, r²SCAN single point, 8 runs: from 61 s (18 atoms, 112 k-points, cell with vacuum) to 9.8 min (72 atoms, 28 k-points, cell with vacuum) on 16 vCPUs (Intel Xeon), summing to 26 min.", "Our DFT code, r²SCAN single point, 3 runs (9 atoms): from 94 s (1,024 k-points) to 5.8 min (1,176 k-points) on 4 vCPUs (Intel Xeon), summing to 13 min.", "Together these used 13 vCPU-hours.", "These runs were for 6 cuts of its faces together."]}}